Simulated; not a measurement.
{"formula": "ZrAsSe", "space_group": "Immm", "property": "optical response and colour of a metal", "method": {"name": "r²SCAN", "program": "dft", "known_error": "In our tests on 21 metals, its reflectance near 633 nm missed the measured one by 4 percentage points in the median, but by 19 to 28 in copper, TiN and AuAl₂, and in an earlier test by 38 in VN."}, "notes": ["The spectrum is that of independent particles, without local fields or spin–orbit coupling. The free electrons' damping isn't calculated, but taken as 0.1 eV. The transitions between bands are smeared by 0.1 eV, and their lifetimes, which would smooth peaks and dips, are left out.", "A reflectance is a flat surface's at normal incidence, and the colour is that of its mirror reflection in daylight. They and ε are means over polarisations. The film is free-standing and has that mean ε, and the sunlight is AM1.5G. The sphere is far smaller than the wavelength, and a value for a range is a mean over photon energy. The dip is the lowest clear local minimum from 390 to 750 nm, and its place is only rough."], "caution": "Some of these results are doubtful; see the notes after them.", "values": {"unscreened_plasma_energy_of_free_electrons_eV": null, "polarisation_of_plasmon_and_onset": "none, as they are those of the mean ε", "lowest_plasmon_eV": null, "interband_onset_eV": null, "reflectance_percent": {"450 nm": 41, "550 nm": 44, "633 nm": 45, "650 nm": 45}, "permittivity_at_633_nm": {"ε1": 7.6, "ε2": 15}, "dip_in_reflectance": {"wavelength_nm": 440, "reflectance_percent": 41}, "interband_ε2": {"0.5 eV": 30, "0.75 eV": 14, "1 eV": 9.7, "1.25 eV": 9.6, "1.5 eV": 13, "2 eV": 14, "3 eV": 13, "5 eV": 12}, "colour_CIELAB": {"L*": 72, "a*": 0, "b*": 3, "C*": 3}, "sunlight_absorbed_by_an_opaque_piece_percent": 55, "daylight_through_a_10_nm_film_percent": 30, "width_of_hyperbolic_range_eV": 0.28, "absorption_of_a_small_sphere_in_water_um2_per_um3": {"400 to 700 nm": 9.8, "700 to 1350 nm": 5.3}, "mean_interband_ε2_from_800_to_2500_nm": 13}, "structure": {"cell": {"a": 3.685, "b": 5.233, "c": 12.853}, "sites": [["Zr", "4i", 0, 0, 0.3681], ["As", "4g", 0, 0.2377, 0], ["Se", "4j", 0.5, 0, 0.2106]], "relaxed_in": "r²SCAN", "starting_structure": "a calculated one from the Alexandria database"}, "ground_state": {"method": "r²SCAN", "program": "dft", "energy_above_hull_meV_per_atom": 0, "magnetic_order": "none"}, "notes_on_the_results": {"notes": ["In this method it is a semimetal, whose few free carriers depend on how the Fermi level is smeared. Their plasma energy comes out about 1.3 eV (2.0 along a, 0.7 along b and 0.9 along c), which is too rough to count as a value, and the plasmon gets none either.", "Up to 8 eV, the mean ε₂ of the transitions between bands has local peaks of 24 at 1.7 eV and 19 at 3.5 eV. It is already over 1 at 0.3 eV, the lowest energy that is looked at, so no onset is given.", "At 633 nm, by axis, ε is 13 + 6.6i along a, −4.2 + 29i along b and 14 + 8.8i along c. Depending on the polarisation, it reflects 36% along a, 62% along b and 38% along c, a contrast of 26 points.", "Between 0.5 and 5 eV, a small sphere of it in water absorbs with its most prominent peak at 1.20 eV, where its cross-section for each volume is 8.2 μm² per μm³ and ε is −1.9 + 6.2i for the polarisation that absorbs most. By 5 eV that cross-section has risen further, to 38. The sphere's plasmon needs ε₁ near −3.5 and a small ε₂.", "From 0.70 eV to 0.98 eV the crystal is hyperbolic: ε₁ is negative for one polarisation and positive for another, and in both larger in size than ε₂. The loss matters least at 0.84 eV, where ε is −19 + 16i along a, 31 + 4.5i along b and 10 + 14i along c. Its lower end is set by the negative ε₁, and just beyond it ε is −29 + 29i along a. Its upper end is set by the negative ε₁, and just beyond it ε is −9.8 + 9.8i along a."]}, "run_times": {"this_property": ["r²SCAN single point with independent-particle optics (6 atoms, 480 k-points, 240-point k-mesh for the optics, 90 bands, k·p interpolation between the k-points): 43 s on 4 vCPUs (AMD EPYC)."]}}